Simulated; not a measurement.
{"fragment": "HCO", "formula": "CHO", "covered_by": "O*, 12 in the cell, or 11.8 a nm²", "face": "Ru(0001)", "about": "Part of a network of reactions for the thermal atomic layer deposition of Ru on itself. The slab was cut from the crystal at rev-vdW-DF2's lattice (a = 2.711, c = 4.276 Å), and is 6.4 Å thick, with its lowest 50% of atoms held. In rev-vdW-DF2's tests of this slab with Cl, CO and an adatom, a finer k-mesh than the energies' moved an energy of adsorption by up to 0.01 eV (0.5%), a wider cell (where the site was the same) by 0.01 eV (0.6%), and more held layers by 0.07 eV (3.3%), where the percentages are of those energies' mean size.", "method": "Plane-wave PAW DFT in our DFT code. rev-vdW-DF2 made the structures and vibrations, from starts that learned potentials proposed, and r²SCAN+rVV10, optB88-vdW and RPBE are single points on those structures. optB88-vdW is close kin to rev-vdW-DF2, so their agreement shows little. RPBE has no dispersion, so it binds large fragments too weakly, to the slab and to each other. A star marks what is adsorbed. Energies are electronic, with no zero-point energy unless they say so. PET-MAD ran with D3 dispersion. The slab is Ru64, with its lowest 32 atoms held, in a cell of 1.02 nm² by 22.5 Å, with a dipole correction. Its k-mesh is 2×2 shifted for structures and 3×3 shifted for energies, which are extrapolated from a Gaussian smearing of 0.2 eV. Each energy had a search for lower electronic states. rev-vdW-DF2's also tested for a magnet, and the other methods have spin only where it found one. In a bond or a structure the slab's atoms are marked (s) and the layer's (l), and z is from the slab's highest atom under the layer alone. Atoms count as bonded within 1.22 times the sum of their covalent radii plus 0.1 Å, and hollows of different stacking aren't told apart. Wavenumbers are with the slab held still, so by the reduced mass the stretch of a bond to one of its atoms is too low, by up to about half where that atom is much the lighter. The layer is held still too, so the stretch of a heavy atom's bond to one of its light atoms can be several times too low. The layer's copies are spectators, and whatever the equation names is added to them. Every structure has that same count, which stay whole on the slab but are arranged anew, and its energy is taken against the layer alone, as its own search arranged it, which needn't be the lowest way. What is added can squeeze the spectators into the rest of a small cell, which can cost more than on a wide face at this coverage. Only a metal atom that is added, bare or in a complex, may bond to spectators, and not if one of its ligands is their like. Any other bond to one counts as another species, and so as another step. Whether such a layer would form, or last at a process's temperature, isn't tested here.", "the_layer_alone_in_rev-vdW-DF2": {"copies_by_their_bonds": {"O to 3 Ru": 12}}, "known_errors": ["Against 9 binding energies of H, O and small molecules on Ru, Rh and Ir, derived from measurements, the mean absolute error was 0.33 eV (29% of the mean size) in rev-vdW-DF2, 0.49 (43%) in r²SCAN+rVV10, 0.33 (29%) in optB88-vdW and 0.29 (25%) in RPBE. In rev-vdW-DF2, all of them were too strong. RPBE's error is mostly that of NH₃ and two alkanes, which it binds too weakly or not at all. In rev-vdW-DF2, 7 differences between them of over 0.2 eV (0.61 on average) were 25% off, and 100% had the right sign. So rev-vdW-DF2 missed our pass mark (0.2 eV and 25%, with differences under 50% off and 85% right in sign). Trends between faces are barely tested. No measured case had a halogen, a precursor or a large ligand, or was on Mo or a compound.", "That check is of clean faces. Among spectators only two values were checked, water's binding among O on Ru and CO's barrier to burning among O on Rh (with 0.44 of a layer, against the measured 0.5), and the mean absolute error was 0.18 eV (20% of the mean size) in rev-vdW-DF2, 0.33 (37%) in r²SCAN+rVV10, 0.18 (21%) in optB88-vdW and 0.27 (30%) in RPBE. These are too few for a pass.", "A lower arrangement may exist. A fragment that is no step's reactant has seldom had such a start.", "Of 161 random states and tops on covered faces, a search twice as long from another seed found one lower by over 0.1 eV for 29 (18%), by 1.12 eV at most, and only a higher one for 25. It found one for 1 of the 2 that had none.", "In 14 random cases with no spin in the narrower cells, VASP's r²SCAN+rVV10 gave the saddles' heights over their two ends within 0.008 eV of this program's on average (1.0% of their mean size), and 0.04 eV at worst."], "search": "The learned potential PET-MAD relaxed 72 starts, and then 32 changes to the lowest. Some were set aside, as it bonded to a spectator (24 starts); it broke up (6 starts). Another learned potential relaxed the lowest again. DFT relaxed 5 of the proposed structures.", "reaction": "CH4(g) + H2O(g) → HCO* + 2.5 H2(g)", "its_energy_eV": {"covered": {"rev-vdW-DF2": 1.92, "r²SCAN+rVV10": 1.99, "optB88-vdW": 1.91, "RPBE": 2.78, "range": "0.87 eV, 40% of their mean size (0.08 eV without RPBE)", "signs": "agree"}, "clean": {"rev-vdW-DF2": 1.14, "r²SCAN+rVV10": 1.23, "optB88-vdW": 1.13, "RPBE": 1.88}}, "rise_from_the_clean_face_eV": {"rev-vdW-DF2": 0.78, "r²SCAN+rVV10": 0.76, "optB88-vdW": 0.78, "RPBE": 0.9, "range": "0.14 eV, 17% of their mean size (0.02 eV without RPBE)", "signs": "agree"}, "in_rev-vdW-DF2": {"bonded": "C to 3 Ru; O to 1 Ru", "bonded_on_the_clean_face": "C to 2 Ru; O to 2 Ru", "bonds_to_the_slab_Å": {"C1–Ru(s)": [2.16, 2.19, 2.44], "O3–Ru(s)": [2.08]}, "own_bonds_Å": {"C1–H2": 1.11, "C1–O3": 1.27}, "bader_charge_e": -0.32, "bader_charges_e": {"C1": 0.55, "H2": 0.13, "O3": -1.0}, "work_function_eV": {"the_layer_alone": 6.48, "with_it": 6.32}, "wavenumbers_cm-1": "204 260 371 392 552 796 1203 1326 2919", "to_the_nearest_spectators_Å": ["C1–O(l) 2.66", "C1–O(l) 2.71", "C1–O(l) 2.73"], "structure_Å": "C1 0.00 0.00 1.63; H2 -0.02 -0.71 2.48; O3 -0.01 1.25 1.88; Ru(s) -1.34 -0.68 0.03; Ru(s) 0.01 1.67 -0.15; Ru(s) 1.32 -0.67 0.06; O(l) 1.36 -2.26 1.26; O(l) -1.43 -2.27 1.23; O(l) 2.70 0.14 1.22"}, "doubts": ["Some of these results are doubtful; see the notes after them."], "notes_on_the_results": {"doubts": ["In rev-vdW-DF2 2 of 5 starts of HCO* on the clean face didn't stay as they were. The lowest of those became CO* + H*, 1.00 eV below the given state, which may be short-lived."]}, "run_times": ["a search for a fragment's layers with the learned potential PET-MAD (82 atoms): 707 s on 16 vCPUs (AMD EPYC).", "anneals by molecular dynamics, and relaxations with a learned potential, and not DFT (76 atoms): 113 s on one shared H100.", "relaxations with a learned potential, and not DFT, 2 runs (76 to 79 atoms): 1 s each on one shared H100.", "rev-vdW-DF2 relaxation of a slab in our DFT code, 9 runs (76 to 79 atoms): 34 to 112 s each on 16 vCPUs (AMD EPYC, Intel Xeon).", "rev-vdW-DF2 single point on a slab in our DFT code, with a search for lower electronic states, 3 runs (76 to 79 atoms): 17 to 552 s each on 16 vCPUs (AMD EPYC, Intel Xeon).", "a search for a fragment's poses with the learned potential PET-MAD (67 atoms): 106 s on 16 vCPUs (AMD EPYC).", "a search for a fragment's poses among spectators with the learned potential PET-MAD (79 atoms): 169 s on 16 vCPUs (AMD EPYC).", "r²SCAN+rVV10 single point on a slab in our DFT code, with a search for lower electronic states, 2 runs (76 to 79 atoms): 132 to 187 s each on 16 vCPUs (AMD EPYC).", "optB88-vdW single point on a slab in our DFT code, with a search for lower electronic states, 2 runs (76 to 79 atoms): 44 to 75 s each on 16 vCPUs (AMD EPYC, Intel Xeon).", "RPBE single point on a slab in our DFT code, with a search for lower electronic states, 2 runs (76 to 79 atoms): 33 to 70 s each on 16 vCPUs (AMD EPYC, Intel Xeon).", "rev-vdW-DF2 force constants of an adsorbate by finite differences in our DFT code (79 atoms): 255 s on 16 vCPUs (AMD EPYC)."]}